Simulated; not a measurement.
{"formula": "KSeO2F", "space_group": "P2_1/m", "property": "relaxed structure and formation energy", "method": {"name": "r²SCAN", "program": "our DFT code", "known_error": "On oxides and halides in our tests, it missed measured formation enthalpies by 0.07 eV per atom and volumes by 1% on average. Its competing phases and elements may have used any of our builds. Put on one zero, their energies agreed within 0.13 meV per atom in nine of ten, but about one magnetic run in fifty ended in another state."}, "notes": ["The hull is built from a list of measured and predicted phases of these elements, in the same method. Most of those were relaxed by a learned potential and then loosely by DFT, which in a few left the potential's cell as it was.", "The formation energy is relative to bcc K, trigonal Se, O₂ molecules and F₂ molecules.", "Our list of phases has no other structure of this formula, so none was compared.", "The gap in r²SCAN is typically 20 to 30% too narrow, by our tests."], "caution": "Some of these results are doubtful; see the notes after them.", "structure": {"cell": {"a": 4.532, "b": 5.991, "c": 7.171, "beta": 109.75}, "sites": [["K", "2e", 0.1537, 0.25, 0.3237], ["Se", "2e", 0.4394, 0.25, 0.8477], ["O", "4f", 0.3622, 0.03, 0.7028], ["F", "2e", 0.0664, 0.25, 0.9117]], "relaxed_in": "r²SCAN", "before_relaxation": {"source": "a calculated one from the Materials Project", "space_group": "P2_1/m", "cell": {"a": 4.57, "b": 6.172, "c": 7.377, "beta": 107.51}, "sites": [["K", "2e", 0.1581, 0.25, 0.3254], ["Se", "2e", 0.4276, 0.25, 0.84], ["O", "4f", 0.3539, 0.0328, 0.6988], ["F", "2e", 0.0559, 0.25, 0.9161]]}}, "values": {"formation_energy_eV_per_atom": -1.654, "energy_above_hull_meV_per_atom": 0, "cohesive_energy_eV_per_atom": 3.64, "band_gap_eV": 3.85, "gap_is_direct": false, "least_direct_gap_eV": 3.87, "density_g_per_cm3": 3.06, "volume_Å3_per_atom": 18.33, "magnetic_order": "none", "dimensions_of_bonding": 3, "is_polar": false, "nearest_neighbours_Å": {"Se–O": 1.64, "Se–F": 1.9, "K–O": 2.82}, "neighbours": {"K": "6 O (2 at 2.82, 2 at 2.83 and 2 at 2.88 Å) and 3 F (1 at 2.84 and 2 at 3.42 Å)", "Se": "2 O at 1.64 Å (107° apart) and 1 F at 1.90 Å", "O": "1 Se at 1.64 Å and 3 K (1 at 2.82, 1 at 2.83 and 1 at 2.88 Å)", "F": "1 Se at 1.90 Å and 3 K (1 at 2.84 and 2 at 3.42 Å)"}, "shortest_distances_of_other_pairs_Å": {"K–Se": 3.54}, "lowest_mixture_of_other_formulas": [{"formula": "K2Se2O5", "space_group": "Pbca", "share_of_atoms": 0.45, "formation_energy_eV_per_atom": -1.367, "structure_is_from": "the Materials Project"}, {"formula": "K2SeOF4", "space_group": "Cmcm", "share_of_atoms": 0.4, "formation_energy_eV_per_atom": -2.279, "structure_is_from": "OQMD"}, {"formula": "SeO2", "space_group": "P4_2/mbc", "share_of_atoms": 0.15, "formation_energy_eV_per_atom": -0.705, "structure_is_from": "the Materials Project"}], "energy_above_that_mixture_meV_per_atom": -22}, "repeats": [{"of": "relaxation and ground state", "report": ["VASP relaxed KSeO₂F again in r²SCAN, from our DFT code's structure but with its own starting spins, with VASP's own PAW files and energies of the elements. Our DFT code's values are in brackets.", "It has space group P2_1/m, with a = 4.531 Å (4.532 Å), b = 5.995 Å (5.991 Å), c = 7.167 Å (7.171 Å), β = 109.62° (109.75°), and no atom shifted by more than 0.009 Å within the cell.", "Formation energy: −1.660 eV per atom (−1.654).", "Volume: 18.34 Å³ per atom (18.33).", "Gap: 3.83 eV (3.85)."], "run_times": {"this_calculation": ["The learned potential PET-OMat, finite-difference Hessian to precondition DFT's relaxation (10 atoms): 13 s on 4 vCPUs (AMD EPYC)."]}}], "notes_on_the_results": {"notes": ["A learned potential took the relaxation's first steps, and DFT finished it. Its relaxation looked for no distortion of lower symmetry, except any that an order of spins or orbitals brings. A separate calculation of its harmonic phonons, in the same method, gave an imaginary mode. That may mean that the crystal would distort at 0 K. These values are for the structure as given.", "The relaxed crystal is itself among the listed phases, one from the Materials Project, and the Materials Project or the COD lists a sample in its space group.", "No moments survive from a start with parallel spins.", "The band gap is indirect, from a point near k = (0.5, 0.2, 0) to the zone-boundary point k = (0.5, 0, −0.5). The least direct gap lies at the zone-boundary point k = (0.5, 0, 0). Here k is in the reciprocal axes of the conventional cell."]}, "run_times": {"relaxation_and_ground_state": ["Our DFT code, r²SCAN single point, 2 runs (10 atoms): 13 s (60 k-points, spin-polarised) and 13 s (192 k-points) on 4 vCPUs (AMD EPYC).", "Our DFT code, r²SCAN relaxation (10 atoms, 60 k-points, 7 steps): 14 s on 4 vCPUs (AMD EPYC).", "Our DFT code, r²SCAN single point with band energies (10 atoms, 60 k-points, bands at 121 k-points): 7 s on 16 vCPUs (AMD EPYC).", "Our DFT code, r²SCAN single point with band energies (10 atoms, 60 k-points, bands at 54 k-points): 12 s on 4 vCPUs (AMD EPYC).", "Together these used 5.3 vCPU-minutes."]}}